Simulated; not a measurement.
{"formula": "Li7CmO6", "space_group": "P1", "property": "relaxed structure and formation energy", "method": {"name": "r²SCAN", "program": "dft", "known_error": "On compounds of Pa to Cm in our tests, with or without rVV10, it missed over 50 measured formation enthalpies by 0.07 to 0.08 eV per atom and 147 volumes by 2.2% on average."}, "notes": ["DFT took every step of the relaxation. No distortion of lower symmetry was looked for, except any that an order of spins or orbitals brings, so the crystal may be unstable against one.", "The values with spin–orbit coupling rest on a further run, with no atom moved and the spins started along c. All the others leave it out. With Pa to Cm we haven't tested the coupling's effect on the formation energy against measurement, and it can differ much between functionals and between programs.", "The hull is built from a list of measured and predicted phases of these elements, in the same method. Most of those were relaxed by a learned potential and then loosely by DFT, which in a few left the potential's cell as it was.", "In our tests the cohesive energies of Th to Cm missed by up to 1 eV per atom.", "The density takes Cm's mass number as 247.", "A label such as Li1 counts that element's sites, in the structure's order.", "The formation energy is relative to bcc Li, antiferromagnetic distorted double hcp Cm and O₂ molecules.", "Nearly all the compounds of Cm from which the hull is built are copies of like elements' compounds, so a missing competing phase is likelier than usual.", "A partly filled 5f shell has several states in r²SCAN, and a calculation can end in one that is up to 0.1 eV per atom above the lowest, with another gap and another ranking of the magnetic orders. An order of the 5f electrons can distort a crystal far more here than it really does: in our tests it strained a cubic one by 3.5%.", "The moments on curium are the spins alone, without the orbital moment, which opposes the spin and is usually as large or larger. The real moments on curium, and their order, may be quite different, or they may vanish.", "Curium has no stable isotope, so this crystal is radioactive.", "r²SCAN can choose the wrong magnetic order, or give one to a crystal that really has none."], "caution": "Some of these results are doubtful; see the notes after them.", "structure": {"cell": {"a": 5.559, "b": 5.583, "c": 6.041, "alpha": 62.86, "beta": 89.42, "gamma": 61.21}, "sites": [["Li", "1a", 0, 0, 0], ["Li", "1a", 0.0106, 0.4649, 0.716], ["Li", "1a", 0.138, 0.4107, 0.3002], ["Li", "1a", 0.2423, 0.8532, 0.7174], ["Li", "1a", 0.4299, 0.2905, 0.001], ["Li", "1a", 0.643, 0.084, 0.7061], ["Li", "1a", 0.7378, 0.5518, 0.9972], ["Cm", "1a", 0.5094, 0.7035, 0.3614], ["O", "1a", 0.1286, 0.216, 0.0965], ["O", "1a", 0.3126, 0.5152, 0.6233], ["O", "1a", 0.3837, 0.5926, 0.1061], ["O", "1a", 0.594, 0.8238, 0.6209], ["O", "1a", 0.7412, 0.8462, 0.1004], ["O", "1a", 0.9082, 0.2343, 0.6209]], "relaxed_in": "r²SCAN", "before_relaxation": {"source": "a guess, made by putting other elements into another crystal's structure, with its cell estimated from like compounds, by learned potentials and a fit to DFT's volumes", "space_group": "R3", "cell": {"a": 5.71, "c": 15.663}, "sites": [["Li", "3a", 0, 0, 0], ["Li", "9b", 0.0035, 0.6177, 0.4739], ["Li", "9b", 0.0122, 0.2862, 0.5697], ["Cm", "3a", 0, 0, 0.3568], ["O", "9b", 0.0429, 0.3673, 0.1095], ["O", "9b", 0.0458, 0.7036, 0.9372]]}}, "values": {"formation_energy_eV_per_atom": -2.102, "energy_above_hull_meV_per_atom": 51, "cohesive_energy_eV_per_atom": 4.38, "band_gap_eV": 0.28, "gap_is_direct": false, "least_direct_gap_eV": 0.4, "density_g_per_cm3": 4.62, "volume_Å3_per_atom": 10.06, "magnetic_order": "ferromagnetic", "kind_of_order_is_decided_in_this_method": true, "net_moment_μB_per_formula_unit": 5.0, "formation_energy_with_spin_orbit_eV_per_atom": -2.131, "band_gap_with_spin_orbit_eV": 0.32, "dimensions_of_bonding": 3, "is_polar": true, "nearest_neighbours_Å": {"Li–O": 1.84, "Cm–O": 2.09}, "neighbours": {"Li1, Li2, Li5 and Li7": "4 O at 1.87 to 2.05 Å [LiO₄, with angles of 93 to 136°]", "Li3": "6 O (3 at 1.99 to 2.12 and 3 at 2.40 to 2.69 Å) and 3 Li (1 at 2.45, 1 at 2.52 and 1 at 2.62 Å) [LiO₆ octahedron, uneven bonds, angles 78 to 101°]", "Li4 and Li6": "4 O at 1.84 to 2.07 Å [LiO₄, with angles of 88 to 129°]", "Cm": "6 O at 2.09 to 2.30 Å [CmO₆ octahedron, uneven bonds, angles 84 to 100°]", "O1": "5 Li at 1.92 to 1.99 Å and 1 Cm at 2.30 Å", "O2 and O4": "5 Li (4 at 1.87 to 2.07 and 1 at 2.59 to 2.69 Å) and 1 Cm at 2.09 to 2.10 Å", "O3 and O5": "5 Li at 1.97 to 2.12 Å and 1 Cm at 2.14 Å", "O6": "5 Li (4 at 1.84 to 1.98 and 1 at 2.40 Å) and 1 Cm at 2.23 Å"}, "shortest_distances_of_other_pairs_Å": {"Li–Li": 2.33, "Li–Cm": 2.79}, "lowest_mixture_of_other_formulas": [{"formula": "Li3CmO4", "space_group": "I4/mmm", "share_of_atoms": 0.571, "formation_energy_eV_per_atom": -2.281, "structure_is_by_analogy": true}, {"formula": "Li2O", "space_group": "Fm-3m", "share_of_atoms": 0.429, "formation_energy_eV_per_atom": -1.982, "structure_is_from": "the Materials Project"}], "energy_above_that_mixture_meV_per_atom": 51}, "notes_on_the_results": {"notes": ["The crystal's relaxation began in space group R3 with 14 atoms in the primitive cell, and didn't keep that symmetry.", "Through its 4 to 6 O, each Li shares edges with 4 to 6 Li and 1 to 3 Cm, and corners with 8 to 12 Li (Li–O–Li 87 to 158°) and 0 to 2 Cm. Through its 6 O, Cm shares edges with 9 Li, and corners with 12 Li.", "Another structure of this formula, one built by analogy with a form of Li₇PuO₆, in space group R3, lies 1 meV per atom above the crystal, which counts as a tie, and has nearly the same volume.", "The band gap is indirect, from Γ to a point near k = (−0.02, 0.39, 0.53). Both edges of the gap belong to the majority spin. The least direct gap within one spin lies at a point near k = (0.03, 0.4, 0.44). r²SCAN puts the filled 5f levels of curium too high and the empty ones too low, so the real gap may be much wider than r²SCAN's, as it was by 1.5 to 2 eV in our tests of three dioxides. Here k is in the reciprocal axes of the conventional cell.", "Spin–orbit coupling changes the gap by at most a third, and on average narrows the direct gaps by under a third of the least one, so the bands are taken not to be inverted by it."]}, "run_times": {"relaxation_and_ground_state": ["r²SCAN single point, 3 runs (14 atoms, spin-polarised): from 36 s (162 k-points, light settings) to 52 s (200 k-points, light settings) on 4 vCPUs (Intel Xeon), summing to 2.2 min.", "r²SCAN single point, 16 runs (spin-polarised): from 13 s (14 atoms, 256 k-points, light settings) to 9.2 min (56 atoms, 128 k-points) on 16 vCPUs (Intel Xeon), summing to 30 min.", "r²SCAN single point (56 atoms, 64 k-points, spin-polarised, light settings): 2.7 min on 32 vCPUs (AMD EPYC).", "r²SCAN relaxation, 3 runs (spin-polarised): from 2.9 min (14 atoms, 320 k-points, 8 steps) to 24 min (28 atoms, 256 k-points, 15 steps) on 16 vCPUs, summing to 30 min.", "r²SCAN single point with band energies, 3 runs (14 atoms, spin-polarised): from 42 s (100 k-points, bands at 23 k-points) to 92 s (294 k-points, bands at 487 k-points) on 16 vCPUs (Intel Xeon), summing to 3.5 min.", "r²SCAN+SOC single point with band energies, 2 runs (14 atoms, 100 k-points): 2.1 min (bands at 23 k-points) and 5.1 min (with a search for the band edges over many further k-points) on 16 vCPUs (Intel Xeon).", "Together these used 21 vCPU-hours."]}}